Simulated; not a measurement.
{"formula": "MgB2C2", "space_group": "Cmce", "property": "self-trapping of a carrier as a small polaron", "of": {"carrier": "electron"}, "method": {"name": "r²SCAN supercell at one k-point, searched from several distortions in PBEsol, with the carrier's self-interaction avoided by taking its energy from an orbital of the distorted, neutral cell and its forces from a run with a twentieth of it", "program": "VASP 6.6.1, with our DFT code for the permittivities", "known_error": "In 34 cases in oxides and halides, of which only three were free holes, it agreed with measurement on whether a carrier traps itself."}, "notes": ["A starting distortion around a single atom was calculated for B and Mg, and for no other element. A lower state may have been missed, since the starting structures covered two of the three sites of B.", "Only a few of the crystal's bonds and sites were distorted, so a trap elsewhere isn't ruled out.", "The remaining notes are on the crystal's structure and ground state.", "The gap in r²SCAN is typically 20 to 30% too narrow, by our tests."], "structure": {"cell": {"a": 10.881, "b": 9.429, "c": 7.413}, "sites": [["Mg", "8d", 0.1523, 0, 0], ["Mg", "8f", 0, 0.221, 0.4893], ["B", "8e", 0.25, 0.0941, 0.25], ["B", "8f", 0, 0.0883, 0.2242], ["B", "16g", 0.1278, 0.1592, 0.7448], ["C", "8e", 0.25, 0.4267, 0.25], ["C", "8f", 0, 0.0795, 0.7696], ["C", "16g", 0.1245, 0.1746, 0.2238]], "relaxed_in": "r²SCAN", "starting_structure": "a calculated one from the Materials Project"}, "values": {"trapping_energy_eV": 0.0}, "ground_state": {"method": "r²SCAN", "program": "our DFT code", "energy_above_hull_meV_per_atom": 0, "magnetic_order": "none"}, "notes_on_the_results": {"notes": ["The supercell has 120 atoms, and its images lie 10.3 Å apart. In that cell, at one mean-value k-point, away from Γ, VASP relaxed five starting distortions with PBEsol, in which none bound the electron, and then the likeliest of them with r²SCAN. In r²SCAN, at that k-point, the undistorted cell's lowest empty orbital is 77% on B, 17% on Mg and 6% on C, counting only what lies within spheres about the atoms, which would miss much of it if it is s-like.", "No self-trapped electron was found. From the likeliest starting structure it spread too far to count as localised in both functionals, even when the forces that it exerts on the atoms were artificially increased. So the trapping energy is given as 0. A large polaron, wider than the cell, isn't ruled out."]}, "run_times": {"this_property": ["Our DFT code, r²SCAN single point (40 atoms, 32 k-points): 12 s on 4 vCPUs (AMD EPYC).", "Our DFT code, r²SCAN DFPT Γ-point phonons, permittivity and Born charges with their ground state (40 atoms, 72 k-points, further k-points of its own for the field's response): 3.1 min on 16 vCPUs (AMD EPYC).", "pydefect, finite-size charge corrections: 3 s on 4 vCPUs (AMD EPYC)."]}}